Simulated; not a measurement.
{"material": "monolayer GeSe on W(100)", "family": "contacts to monolayer semiconductors", "design": {"channel": "GeSe", "contact": "W", "face": "(100)"}, "system": "monolayer GeSe on W(100)", "channel": "GeSe", "contact": "W", "contact_structure": "bcc", "contact_face": "(100)", "method": "One unstrained sheet on a slab of the contact, relaxed in r²SCAN+rVV10 by our DFT code, with 0.1 eV of Gaussian smearing, from a structure that the learned potential PET-MAD had chosen and relaxed. The Fermi level and the electrostatic potential are from r²SCAN+rVV10 single points in our DFT code. The work of separation is from r²SCAN+rVV10 single points on the whole and its two parts, in our DFT code. The free sheet's HSE06 band edges, from our DFT code, with corrections for spin–orbit coupling and the k-mesh from r²SCAN+rVV10 in VASP 6.6.1 (our patched build), are placed by the electrostatic potential at the sheet's innermost atoms. The values are the cells' weighted mean.", "check_against_measurements": {"summary": "Against published spectra of 18 monolayers on clean conductors (such as those of Bruix et al.), hole barriers were 0.20 eV off (root mean square, and 0.64 at worst), and the change from one channel to another 0.13 eV off, while three monolayer transistors' electron barriers (Xing et al. and Liu et al.) were 0.16 to 0.63 eV under the calculated ones. The change from one contact to another is much less sure: in those spectra it was 0.23 eV off, no better than predicting no change (0.20), and in devices, mostly of thicker flakes that were calculated as one sheet, it was 0.34 eV off against 0.42, a gain that rests on one laboratory's series, with only 5 of 14 large calculated changes measured at half their size or more. One more measured contact gave no result, as its relaxation didn't settle. A later comparison, with one spectrum each of MoSSe, WSSe, PtTe₂, phosphorene, arsenene and PbI₂ (such as that of Sakano et al.), was worse: their hole barriers were 0.38 eV off (0.73 for phosphorene), and a change of channel 0.41 eV, against 0.73 for predicting none. Beyond those, only the dichalcogenides of Mo and W, PtSe₂, InSe and GaSe were compared. The other properties, the metallic compounds and most of the other contacts weren't.", "properties": {"electron barrier": {"bar": "missed, with an error of 0.23 eV in a change of contact in spectra, against 0.20 for predicting no change, though it met the bar in devices and, over all the spectra, for a change of channel", "least_change_taken_as_resolved": "0.45 eV"}, "hole barrier": {"bar": "missed, with an error of 0.23 eV in a change of contact in spectra, against 0.20 for predicting no change, though it met the bar in devices and, over all the spectra, for a change of channel", "least_change_taken_as_resolved": "0.45 eV"}}, "failed": {"a barrier's change between two contacts, against spectra": "an error in a change of 0.23 eV, against a bar of 0.40 and 0.20 for predicting no change, though it beat that against devices"}}, "limits": "This is an ideal, clean and static contact to an undoped sheet, unlike a metal that is evaporated straight onto one. The free sheet's edges are moved rigidly, which leaves out the contact's screening of the gap and the mixing of their states. Barriers read from transistors can be far lower. Only pure Fe, Co and Ni have spin, and no charge density wave is looked for, though a contact's free top layer can relax into one. The sheet can shift one thin slab's work function by up to about 0.3 eV.", "caution": "Some of these results are doubtful; see the notes after them.", "definitions": "The electron barrier is the sheet's conduction edge less the Fermi level, and the hole barrier the Fermi level less its valence edge. The spacing is between the two facing planes of atoms. Each element of the sheet's lower face counts as a plane of its own, and the spacing is to the mean height of whichever lies lower. The work of separation parts the two without letting either relax.", "free_sheet": {"structure": "puckered", "lattice_A": [3.768, 4.628], "ionisation_energy_eV": 5.114, "electron_affinity_eV": 3.244}, "values": {"electron_barrier_eV": 0.933, "hole_barrier_eV": 0.937, "work_function_of_slab_underside_eV": 4.197, "vacuum_level_change_on_adding_sheet_eV": 0.291, "rigid_work_of_separation_J_per_m2": 5.56, "spacing_between_outer_planes_A": 1.375}, "cells": [{"contact_thickness": "6 planes", "contact_strains": [0.0335, -0.015], "area_A2": 122.07, "weight": 0.5, "values": {"electron_barrier_eV": 0.967, "hole_barrier_eV": 0.903, "work_function_of_slab_underside_eV": 4.202, "vacuum_level_change_on_adding_sheet_eV": 0.328, "rigid_work_of_separation_J_per_m2": 5.571, "spacing_between_outer_planes_A": 1.369}, "largest_force_eV_per_A": 0.04, "structure_from_learned_potential": {"cell_A": [[-7.537, 4.628, 0.0], [-3.768, -13.884, 0.0], [0.0, 0.0, 26.671]], "symbols": ["Ge", "Ge", "Se", "Se", "Ge", "Ge", "Se", "Se", "Ge", "Ge", "Se", "Se", "Ge", "Ge", "Se", "Se", "Ge", "Ge", "Se", "Se", "Ge", "Ge", "Se", "Se", "Ge", "Ge", "Se", "Se", "W", "W", "W", "W", "W", "W", "W", "W", "W", "W", "W", "W", "W", "W", "W", "W", "W", "W", "W", "W", "W", "W", "W", "W", "W", "W", "W", "W", "W", "W", "W", "W", "W", "W", "W", "W", "W", "W", "W", "W", "W", "W", "W", "W", "W", "W", "W", "W", "W", "W", "W", "W", "W", "W", "W", "W", "W", "W", "W", "W", "W", "W", "W", "W", "W", "W", "W", "W", "W", "W", "W", "W"], "positions_A": [[-15.062, -15.042, 16.004], [-13.704, -12.954, 19.273], [-15.044, -14.95, 18.59], [-14.266, -11.907, 16.838], [-16.173, -9.698, 16.614], [-13.551, -8.304, 18.933], [-15.529, -9.822, 19.03], [-13.276, -8.162, 16.17], [-14.177, -5.076, 16.044], [-12.72, -4.647, 19.511], [-14.691, -6.041, 19.392], [-12.051, -4.431, 16.827], [-11.845, -14.322, 16.029], [-9.945, -12.34, 19.29], [-11.648, -14.096, 18.613], [-9.175, -11.96, 16.748], [-12.181, -11.164, 16.055], [-9.632, -8.787, 19.543], [-11.515, -10.28, 19.671], [-9.686, -9.012, 16.812], [-10.098, -6.826, 16.125], [-9.006, -4.687, 19.239], [-10.853, -6.377, 19.412], [-9.082, -3.822, 16.743], [-6.96, -6.469, 16.019], [-5.77, -4.385, 19.147], [-7.214, -6.348, 18.606], [-5.97, -3.294, 16.759], [-6.816, 1.458, 14.647], [-7.574, -11.638, 14.676], [-6.223, -1.635, 14.748], [-3.108, -0.82, 14.742], [0.017, 0.07, 14.718], [-8.782, -5.271, 14.678], [-5.659, -4.613, 14.698], [-2.484, -3.897, 14.692], [-8.25, -8.409, 14.685], [-5.042, -7.686, 14.717], [-1.853, -6.956, 14.724], [-4.491, -10.727, 14.714], [-9.428, -10.408, 13.163], [-6.334, -9.631, 13.165], [-4.988, 0.329, 13.168], [-5.658, -12.725, 13.165], [-10.084, -7.274, 13.169], [-7.527, -3.463, 13.157], [-4.372, -2.728, 13.169], [-1.213, -1.938, 13.174], [-6.915, -6.545, 13.129], [-3.757, -5.796, 13.135], [-8.135, -0.414, 13.14], [-3.172, -8.846, 13.168], [-8.165, -8.484, 11.554], [-5.024, -7.713, 11.554], [-7.537, -11.57, 11.554], [-4.396, -10.798, 11.554], [-8.793, -5.399, 11.554], [-6.28, -1.543, 11.554], [-3.14, -0.771, 11.554], [-11.305, -9.256, 11.554], [-5.652, -4.628, 11.554], [-2.512, -3.857, 11.554], [-6.909, 1.543, 11.554], [-9.421, -2.314, 11.554], [-6.909, -6.556, 10.034], [-3.768, -5.785, 10.034], [-6.28, -9.641, 10.034], [-3.14, -8.87, 10.034], [-7.537, -3.471, 10.034], [-5.024, 0.386, 10.034], [-5.652, -12.727, 10.034], [-10.049, -7.328, 10.034], [-4.396, -2.7, 10.034], [-1.256, -1.928, 10.034], [-9.421, -10.413, 10.034], [-8.165, -0.386, 10.034], [-5.652, -4.628, 8.37], [-2.512, -3.857, 8.37], [-5.024, -7.713, 8.37], [-1.884, -6.942, 8.37], [-6.28, -1.543, 8.37], [-7.537, -11.57, 8.37], [-4.396, -10.798, 8.37], [-8.793, -5.399, 8.37], [-3.14, -0.771, 8.37], [0.0, 0.0, 8.37], [-8.165, -8.484, 8.37], [-6.909, 1.543, 8.37], [-4.396, -2.7, 7.0], [-1.256, -1.928, 7.0], [-3.768, -5.785, 7.0], [-8.165, -0.386, 7.0], [-5.024, 0.386, 7.0], [-6.28, -9.641, 7.0], [-3.14, -8.87, 7.0], [-7.537, -3.471, 7.0], [-5.652, -12.727, 7.0], [-10.049, -7.328, 7.0], [-6.909, -6.556, 7.0], [-9.421, -10.413, 7.0]]}, "structure_after_dft": {"cell_A": [[-7.537, 4.628, 0.0], [-3.768, -13.884, 0.0], [0.0, 0.0, 26.671]], "symbols": ["Ge", "Ge", "Se", "Se", "Ge", "Ge", "Se", "Se", "Ge", "Ge", "Se", "Se", "Ge", "Ge", "Se", "Se", "Ge", "Ge", "Se", "Se", "Ge", "Ge", "Se", "Se", "Ge", "Ge", "Se", "Se", "W", "W", "W", "W", "W", "W", "W", "W", "W", "W", "W", "W", "W", "W", "W", "W", "W", "W", "W", "W", "W", "W", "W", "W", "W", "W", "W", "W", "W", "W", "W", "W", "W", "W", "W", "W", "W", "W", "W", "W", "W", "W", "W", "W", "W", "W", "W", "W", "W", "W", "W", "W", "W", "W", "W", "W", "W", "W", "W", "W", "W", "W", "W", "W", "W", "W", "W", "W", "W", "W", "W", "W"], "positions_A": [[-15.074, -15.036, 15.957], [-13.685, -12.993, 19.255], [-15.033, -14.972, 18.553], [-14.318, -11.853, 16.879], [-16.253, -9.563, 16.422], [-13.786, -8.46, 18.818], [-15.846, -9.899, 19.158], [-13.217, -8.096, 15.986], [-14.148, -5.052, 16.015], [-12.73, -4.865, 19.808], [-14.48, -6.408, 20.061], [-12.053, -4.462, 16.839], [-11.875, -14.336, 15.948], [-9.892, -12.629, 19.32], [-11.683, -14.198, 18.545], [-9.142, -11.887, 16.777], [-12.254, -11.172, 15.981], [-10.027, -8.769, 19.745], [-12.114, -9.851, 20.013], [-9.755, -9.012, 16.874], [-10.069, -6.895, 16.017], [-8.94, -4.712, 19.185], [-10.808, -6.386, 19.282], [-9.077, -3.835, 16.728], [-6.956, -6.485, 15.952], [-5.748, -4.418, 19.116], [-7.198, -6.382, 18.586], [-6.003, -3.266, 16.753], [-6.81, 1.485, 14.649], [-7.572, -11.59, 14.647], [-6.26, -1.651, 14.697], [-3.13, -0.805, 14.688], [0.047, 0.028, 14.683], [-8.773, -5.279, 14.657], [-5.669, -4.605, 14.67], [-2.534, -3.855, 14.69], [-8.249, -8.441, 14.652], [-4.999, -7.712, 14.695], [-1.871, -6.971, 14.68], [-4.453, -10.721, 14.662], [-9.43, -10.413, 13.131], [-6.318, -9.625, 13.138], [-4.994, 0.35, 13.142], [-5.649, -12.726, 13.163], [-10.078, -7.3, 13.131], [-7.532, -3.466, 13.123], [-4.383, -2.723, 13.134], [-1.236, -1.94, 13.146], [-6.917, -6.559, 13.11], [-3.761, -5.789, 13.108], [-8.149, -0.394, 13.123], [-3.157, -8.848, 13.127], [-8.165, -8.484, 11.542], [-5.024, -7.713, 11.542], [-7.537, -11.57, 11.542], [-4.396, -10.798, 11.542], [-8.793, -5.399, 11.542], [-6.28, -1.543, 11.542], [-3.14, -0.771, 11.542], [-11.305, -9.256, 11.542], [-5.652, -4.628, 11.542], [-2.512, -3.857, 11.542], [-6.909, 1.543, 11.542], [-9.421, -2.314, 11.542], [-6.909, -6.556, 10.021], [-3.768, -5.785, 10.021], [-6.28, -9.641, 10.021], [-3.14, -8.87, 10.021], [-7.537, -3.471, 10.021], [-5.024, 0.386, 10.021], [-5.652, -12.727, 10.021], [-10.049, -7.328, 10.021], [-4.396, -2.7, 10.021], [-1.256, -1.928, 10.021], [-9.421, -10.413, 10.021], [-8.165, -0.386, 10.021], [-5.652, -4.628, 8.391], [-2.512, -3.857, 8.391], [-5.024, -7.713, 8.391], [-1.884, -6.942, 8.391], [-6.28, -1.543, 8.391], [-7.537, -11.57, 8.391], [-4.396, -10.798, 8.391], [-8.793, -5.399, 8.391], [-3.14, -0.771, 8.391], [0.0, 0.0, 8.391], [-8.165, -8.484, 8.391], [-6.909, 1.543, 8.391], [-4.396, -2.7, 7.021], [-1.256, -1.928, 7.021], [-3.768, -5.785, 7.021], [-8.165, -0.386, 7.021], [-5.024, 0.386, 7.021], [-6.28, -9.641, 7.021], [-3.14, -8.87, 7.021], [-7.537, -3.471, 7.021], [-5.652, -12.727, 7.021], [-10.049, -7.328, 7.021], [-6.909, -6.556, 7.021], [-9.421, -10.413, 7.021]]}}, {"contact_thickness": "7 planes", "contact_strains": [0.0335, -0.015], "area_A2": 122.07, "weight": 0.5, "values": {"electron_barrier_eV": 0.9, "hole_barrier_eV": 0.971, "work_function_of_slab_underside_eV": 4.192, "vacuum_level_change_on_adding_sheet_eV": 0.253, "rigid_work_of_separation_J_per_m2": 5.55, "spacing_between_outer_planes_A": 1.38}, "largest_force_eV_per_A": 0.027, "structure_from_learned_potential": {"cell_A": [[-7.537, 4.628, 0.0], [-3.768, -13.884, 0.0], [0.0, 0.0, 28.235]], "symbols": ["Ge", "Ge", "Se", "Se", "Ge", "Ge", "Se", "Se", "Ge", "Ge", "Se", "Se", "Ge", "Ge", "Se", "Se", "Ge", "Ge", "Se", "Se", "Ge", "Ge", "Se", "Se", "Ge", "Ge", "Se", "Se", "W", "W", "W", "W", "W", "W", "W", "W", "W", "W", "W", "W", "W", "W", "W", "W", "W", "W", "W", "W", "W", "W", "W", "W", "W", "W", "W", "W", "W", "W", "W", "W", "W", "W", "W", "W", "W", "W", "W", "W", "W", "W", "W", "W", "W", "W", "W", "W", "W", "W", "W", "W", "W", "W", "W", "W", "W", "W", "W", "W", "W", "W", "W", "W", "W", "W", "W", "W", "W", "W", "W", "W", "W", "W", "W", "W", "W", "W", "W", "W", "W", "W", "W", "W"], "positions_A": [[-15.335, -11.936, 17.606], [-12.782, -9.549, 21.112], [-14.655, -11.058, 21.235], [-12.842, -9.786, 18.384], [-13.244, -7.604, 17.682], [-12.139, -5.454, 20.818], [-13.994, -7.134, 21.004], [-12.22, -4.599, 18.318], [-14.434, -1.931, 17.578], [-13.065, 0.172, 20.85], [-14.413, -1.822, 20.168], [-13.642, 1.206, 18.411], [-9.83, -10.506, 17.694], [-8.298, -10.006, 21.038], [-10.299, -11.358, 20.727], [-7.674, -9.831, 18.379], [-10.098, -7.25, 17.59], [-8.909, -5.144, 20.723], [-10.346, -7.112, 20.185], [-9.116, -4.064, 18.332], [-11.218, -1.211, 17.602], [-9.313, 0.788, 20.861], [-11.012, -0.973, 20.19], [-8.56, 1.15, 18.31], [-8.008, -1.213, 18.19], [-5.363, 0.208, 20.508], [-7.332, -1.319, 20.596], [-5.11, 0.324, 17.762], [-6.946, 1.469, 16.264], [-7.654, -11.509, 16.303], [-6.25, -1.586, 16.323], [-3.133, -0.694, 16.297], [-0.08, 0.067, 16.276], [-8.8, -5.385, 16.278], [-5.626, -4.67, 16.271], [-2.423, -3.945, 16.222], [-8.178, -8.458, 16.289], [-4.991, -7.73, 16.307], [-1.825, -7.036, 16.329], [-4.383, -10.67, 16.258], [-9.471, -10.4, 14.733], [-6.309, -9.618, 14.729], [-5.032, 0.389, 14.722], [-5.685, -12.675, 14.734], [-10.054, -7.317, 14.694], [-7.513, -3.498, 14.732], [-4.357, -2.708, 14.733], [-1.26, -1.922, 14.726], [-6.897, -6.566, 14.7], [-3.741, -5.813, 14.704], [-8.13, -0.44, 14.728], [-3.13, -8.862, 14.72], [-8.165, -8.484, 13.152], [-5.024, -7.713, 13.152], [-7.537, -11.57, 13.152], [-4.396, -10.798, 13.152], [-8.793, -5.399, 13.152], [-6.28, -1.543, 13.152], [-3.14, -0.771, 13.152], [-11.305, -9.256, 13.152], [-5.652, -4.628, 13.152], [-2.512, -3.857, 13.152], [-6.909, 1.543, 13.152], [-9.421, -2.314, 13.152], [-6.909, -6.556, 11.564], [-3.768, -5.785, 11.564], [-6.28, -9.641, 11.564], [-3.14, -8.87, 11.564], [-7.537, -3.471, 11.564], [-5.024, 0.386, 11.564], [-5.652, -12.727, 11.564], [-10.049, -7.328, 11.564], [-4.396, -2.7, 11.564], [-1.256, -1.928, 11.564], [-9.421, -10.413, 11.564], [-8.165, -0.386, 11.564], [-5.652, -4.628, 10.028], [-2.512, -3.857, 10.028], [-5.024, -7.713, 10.028], [-1.884, -6.942, 10.028], [-6.28, -1.543, 10.028], [-7.537, -11.57, 10.028], [-4.396, -10.798, 10.028], [-8.793, -5.399, 10.028], [-3.14, -0.771, 10.028], [0.0, 0.0, 10.028], [-8.165, -8.484, 10.028], [-6.909, 1.543, 10.028], [-4.396, -2.7, 8.375], [-1.256, -1.928, 8.375], [-3.768, -5.785, 8.375], [-8.165, -0.386, 8.375], [-5.024, 0.386, 8.375], [-6.28, -9.641, 8.375], [-3.14, -8.87, 8.375], [-7.537, -3.471, 8.375], [-5.652, -12.727, 8.375], [-10.049, -7.328, 8.375], [-6.909, -6.556, 8.375], [-9.421, -10.413, 8.375], [-3.14, -0.771, 7.0], [-11.305, -9.256, 7.0], [-2.512, -3.857, 7.0], [-6.909, 1.543, 7.0], [-7.537, -11.57, 7.0], [-5.024, -7.713, 7.0], [-9.421, -2.314, 7.0], [-6.28, -1.543, 7.0], [-4.396, -10.798, 7.0], [-8.793, -5.399, 7.0], [-5.652, -4.628, 7.0], [-8.165, -8.484, 7.0]]}, "structure_after_dft": {"cell_A": [[-7.537, 4.628, 0.0], [-3.768, -13.884, 0.0], [0.0, 0.0, 28.235]], "symbols": ["Ge", "Ge", "Se", "Se", "Ge", "Ge", "Se", "Se", "Ge", "Ge", "Se", "Se", "Ge", "Ge", "Se", "Se", "Ge", "Ge", "Se", "Se", "Ge", "Ge", "Se", "Se", "Ge", "Ge", "Se", "Se", "W", "W", "W", "W", "W", "W", "W", "W", "W", "W", "W", "W", "W", "W", "W", "W", "W", "W", "W", "W", "W", "W", "W", "W", "W", "W", "W", "W", "W", "W", "W", "W", "W", "W", "W", "W", "W", "W", "W", "W", "W", "W", "W", "W", "W", "W", "W", "W", "W", "W", "W", "W", "W", "W", "W", "W", "W", "W", "W", "W", "W", "W", "W", "W", "W", "W", "W", "W", "W", "W", "W", "W", "W", "W", "W", "W", "W", "W", "W", "W", "W", "W", "W", "W"], "positions_A": [[-15.384, -11.937, 17.561], [-13.175, -9.574, 21.305], [-15.271, -10.649, 21.581], [-12.887, -9.796, 18.441], [-13.221, -7.67, 17.599], [-12.099, -5.514, 20.747], [-13.97, -7.198, 20.817], [-12.235, -4.614, 18.305], [-14.445, -1.928, 17.53], [-13.071, 0.098, 20.832], [-14.407, -1.887, 20.121], [-13.68, 1.251, 18.454], [-9.773, -10.462, 17.61], [-8.317, -10.301, 21.451], [-10.076, -11.829, 21.689], [-7.663, -9.859, 18.402], [-10.094, -7.258, 17.525], [-8.888, -5.205, 20.677], [-10.342, -7.171, 20.152], [-9.133, -4.041, 18.329], [-11.24, -1.23, 17.523], [-9.279, 0.494, 20.885], [-11.062, -1.092, 20.128], [-8.522, 1.211, 18.347], [-8.067, -1.107, 18.034], [-5.617, 0.034, 20.394], [-7.687, -1.409, 20.719], [-5.056, 0.389, 17.55], [-6.954, 1.518, 16.217], [-7.589, -11.483, 16.236], [-6.278, -1.578, 16.261], [-3.085, -0.742, 16.256], [-0.086, 0.042, 16.222], [-8.806, -5.376, 16.241], [-5.669, -4.631, 16.268], [-2.412, -3.919, 16.22], [-8.142, -8.485, 16.27], [-5.01, -7.744, 16.25], [-1.853, -7.045, 16.274], [-4.38, -10.681, 16.232], [-9.46, -10.399, 14.699], [-6.297, -9.62, 14.689], [-5.021, 0.386, 14.724], [-5.681, -12.699, 14.694], [-10.057, -7.331, 14.67], [-7.521, -3.496, 14.695], [-4.377, -2.711, 14.71], [-1.266, -1.928, 14.692], [-6.899, -6.561, 14.67], [-3.754, -5.794, 14.682], [-8.135, -0.422, 14.704], [-3.133, -8.866, 14.684], [-8.165, -8.484, 13.127], [-5.024, -7.713, 13.127], [-7.537, -11.57, 13.127], [-4.396, -10.798, 13.127], [-8.793, -5.399, 13.127], [-6.28, -1.543, 13.127], [-3.14, -0.771, 13.127], [-11.305, -9.256, 13.127], [-5.652, -4.628, 13.127], [-2.512, -3.857, 13.127], [-6.909, 1.543, 13.127], [-9.421, -2.314, 13.127], [-6.909, -6.556, 11.567], [-3.768, -5.785, 11.567], [-6.28, -9.641, 11.567], [-3.14, -8.87, 11.567], [-7.537, -3.471, 11.567], [-5.024, 0.386, 11.567], [-5.652, -12.727, 11.567], [-10.049, -7.328, 11.567], [-4.396, -2.7, 11.567], [-1.256, -1.928, 11.567], [-9.421, -10.413, 11.567], [-8.165, -0.386, 11.567], [-5.652, -4.628, 10.014], [-2.512, -3.857, 10.014], [-5.024, -7.713, 10.014], [-1.884, -6.942, 10.014], [-6.28, -1.543, 10.014], [-7.537, -11.57, 10.014], [-4.396, -10.798, 10.014], [-8.793, -5.399, 10.014], [-3.14, -0.771, 10.014], [0.0, 0.0, 10.014], [-8.165, -8.484, 10.014], [-6.909, 1.543, 10.014], [-4.396, -2.7, 8.401], [-1.256, -1.928, 8.401], [-3.768, -5.785, 8.401], [-8.165, -0.386, 8.401], [-5.024, 0.386, 8.401], [-6.28, -9.641, 8.401], [-3.14, -8.87, 8.401], [-7.537, -3.471, 8.401], [-5.652, -12.727, 8.401], [-10.049, -7.328, 8.401], [-6.909, -6.556, 8.401], [-9.421, -10.413, 8.401], [-3.14, -0.771, 7.026], [-11.305, -9.256, 7.026], [-2.512, -3.857, 7.026], [-6.909, 1.543, 7.026], [-7.537, -11.57, 7.026], [-5.024, -7.713, 7.026], [-9.421, -2.314, 7.026], [-6.28, -1.543, 7.026], [-4.396, -10.798, 7.026], [-8.793, -5.399, 7.026], [-5.652, -4.628, 7.026], [-8.165, -8.484, 7.026]]}}], "notes_on_the_results": {"notes": ["in the first cell, the atoms of the sheet's two lowest planes lie from 1.28 to 2.21 Å over the contact's top plane, and the barriers are means over places that differ by up to 0.43 eV", "in the second cell, the atoms of the sheet's two lowest planes lie from 1.28 to 2.21 Å over the contact's top plane, and the barriers are means over places that differ by up to 0.45 eV", "a bond in the sheet has changed by over 10%, so the barriers only say where the free sheet's edges would lie"]}, "run_times": ["starting structure from the learned potential PET-MAD, 2 runs (100 to 112 atoms): 93 to 118 s each on 16 vCPUs (AMD EPYC, Intel Xeon).", "r²SCAN+rVV10 relaxation in our DFT code, 2 runs (100 to 112 atoms): 1,535 to 2,423 s each on 60 vCPUs (Intel Xeon).", "r²SCAN+rVV10 single point in our DFT code, 2 runs (100 to 112 atoms): 109 to 156 s each on 60 vCPUs (Intel Xeon).", "r²SCAN+rVV10 single points on the whole and its two parts in our DFT code, 2 runs (100 to 112 atoms): 224 to 292 s each on 60 vCPUs (Intel Xeon)."]}